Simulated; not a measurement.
{"formula": "K3ScU2Se6", "space_group": "C2/m", "property": "electric field gradients and quadrupole couplings", "method": {"name": "r²SCAN+rVV10", "program": "dft", "known_error": "In our tests on 74 crystals, none a known magnet or with a U, 83 quadrupole couplings lay typically 10% from the measured ones, but small ones can be far off, and in four salts with nearly degenerate d orbitals Fe's Mössbauer splittings were mostly 1.6 to 3 times too large."}, "notes": ["The gradients are for atoms at rest. Vzz is the tensor's principal value of largest size. A coupling is the size of eQVzz/h, for the isotope's tabulated quadrupole moment Q (Stone, IAEA, INDC(NDS)-0833, 2021). A site's number counts its element's sites in the structure's order.", "Spin–orbit coupling is left out, which can move the gradients at and beside U. In our tests it moved some heavy elements' by next to nothing, and Bi's in Bi₂Se₃ by over half.", "The gradients are those of the magnetic state, whose order, uneven filling of the orbitals or slight distortion can give a site a gradient or an asymmetry that the structure's symmetry forbids. Where it makes a site's atoms differ, the largest is given. An NQR line leaves out the hyperfine field of that order, which would split it.", "The remaining notes are on the crystal's structure and ground state.", "A partly filled 5f shell has several states in r²SCAN, and a calculation can end in one that is up to 0.1 eV per atom above the lowest, with another gap and another ranking of the magnetic orders.", "The ground state's moments on uranium are the spins alone, without the orbital moments that spin–orbit coupling brings. The real moments on uranium, and their order, may be quite different, or they may vanish.", "r²SCAN puts the filled 5f levels of uranium too high and the empty ones too low, so the real gap may be much wider than r²SCAN's.", "With spin–orbit coupling a gap in r²SCAN+rVV10 is usually too narrow, so it needn't be nearer the real one than the gap without.", "r²SCAN+rVV10 can choose the wrong magnetic order, or give one to a crystal that really has none."], "caution": "The crystal's structure or ground state is in some doubt; see the notes after the results.", "structure": {"cell": {"a": 7.264, "b": 12.597, "c": 7.946, "beta": 107.81}, "sites": [["K", "2a", 0, 0, 0], ["K", "4g", 0, 0.3303, 0], ["Sc", "2d", 0, 0.5, 0.5], ["U", "4h", 0, 0.1665, 0.5], ["Se", "4i", 0.254, 0, 0.7082], ["Se", "8j", 0.2272, 0.3421, 0.7076]], "relaxed_in": "r²SCAN+rVV10", "starting_structure": "a calculated one from the Alexandria database"}, "values": {"sites": {"K1": {"Vzz_1e21_V_per_m2": -1.68, "asymmetry": 0.3, "isotope": "39K", "quadrupole_coupling_size_MHz": 2.45, "highest_NQR_line_MHz": 1.24}, "K2": {"Vzz_1e21_V_per_m2": -1.5, "asymmetry": 0.02, "isotope": "39K", "quadrupole_coupling_size_MHz": 2.19, "highest_NQR_line_MHz": 1.1}, "Sc": {"Vzz_1e21_V_per_m2": -0.145, "asymmetry": 0.23, "Vzz_axis": "at 48° to its shortest bond (to Se)", "isotope": "45Sc", "quadrupole_coupling_size_MHz": 0.773, "highest_NQR_line_MHz": 0.165}, "U": {"Vzz_1e21_V_per_m2": null}, "Se1": {"Vzz_1e21_V_per_m2": 4.42, "asymmetry": 0.11}, "Se2": {"Vzz_1e21_V_per_m2": 4.45, "asymmetry": 0.16}}}, "ground_state": {"method": "r²SCAN+rVV10", "program": "dft", "energy_above_hull_meV_per_atom": 11, "magnetic_order": "ferromagnetic", "kind_of_order_is_decided_in_this_method": false}, "notes_on_the_results": {"notes": ["In 10²¹ V/m², Vzz comes out as +9.42 (asymmetry 0.01) at U. That isn't given as a value, since the f shell may be partly filled, and this calculation can't be relied on for which of its orbitals are filled.", "The remaining notes are on the crystal's structure and ground state.", "The magnetic order is undecided, since an order that lay near or below parallel spins in rougher runs has no final run on this structure."]}, "run_times": {"this_property": ["r²SCAN+rVV10 single point with electric field gradients, with its SCF unconverged (24 atoms, 144 k-points, spin-polarised): 35 min on 16 vCPUs (Intel Xeon).", "r²SCAN+rVV10 single point with electric field gradients (24 atoms, 144 k-points, spin-polarised): 33 min on 32 vCPUs (Intel Xeon).", "Together these used 27 vCPU-hours."]}}